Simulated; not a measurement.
{"formula": "BaIr2Al9", "space_group": "P6/mmm", "property": "optical response and colour of a metal", "method": {"name": "r²SCAN", "program": "dft", "known_error": "In our tests on 21 metals, its reflectance near 633 nm missed the measured one by 4 percentage points in the median, but by 19 to 28 in copper, TiN and AuAl₂, and in an earlier test by 38 in VN."}, "notes": ["The spectrum is that of independent particles, without local fields or spin–orbit coupling. The free electrons' damping isn't calculated, but taken as 0.1 eV. The transitions between bands are smeared by 0.1 eV, and their lifetimes, which would smooth peaks and dips, are left out.", "A reflectance is a flat surface's at normal incidence, and the colour is that of its mirror reflection in daylight. They and ε are means over polarisations. The film is free-standing and has that mean ε, and the sunlight is AM1.5G. The sphere is far smaller than the wavelength, and a value for a range is a mean over photon energy.", "The lowest plasmon is taken as the first energy at which ε₁ rises through zero with an ε₂ under 2, or under 5 if that zero is sharp. The strongest peak of energy loss can lie far higher. Over 8 eV ε₁ often grazes zero, so the plasmon can be many eV wide, and another zero could have counted. Its energy hasn't been tested against measurement."], "structure": {"cell": {"a": 8.137, "c": 4.065}, "sites": [["Ba", "1a", 0, 0, 0], ["Ir", "2c", "1/3", "2/3", 0], ["Al", "3f", 0.5, 0, 0], ["Al", "6m", 0.2136, 0.4272, 0.5]], "relaxed_in": "r²SCAN", "starting_structure": "a calculated one from the Open Quantum Materials Database"}, "values": {"unscreened_plasma_energy_of_free_electrons_eV": 3.25, "least_unscreened_plasma_energy_over_polarisations_eV": 2.76, "polarisation_of_plasmon_and_onset": "along c", "lowest_plasmon_eV": 13.88, "interband_onset_eV": null, "reflectance_percent": {"450 nm": 58, "550 nm": 60, "633 nm": 55, "650 nm": 54}, "permittivity_at_633_nm": {"ε1": 18, "ε2": 30}, "interband_ε2": {"0.5 eV": 4.1, "0.75 eV": 4.8, "1 eV": 12, "1.25 eV": 16, "1.5 eV": 17, "2 eV": 31, "3 eV": 19, "5 eV": 7.1}, "colour_CIELAB": {"L*": 81, "a*": -4, "b*": 1, "C*": 5}, "sunlight_absorbed_by_an_opaque_piece_percent": 47, "daylight_through_a_10_nm_film_percent": 12, "width_of_hyperbolic_range_eV": 0.17, "absorption_of_a_small_sphere_in_water_um2_per_um3": {"400 to 700 nm": 9.7, "700 to 1350 nm": 3.1}, "mean_interband_ε2_from_800_to_2500_nm": 11}, "ground_state": {"method": "r²SCAN", "program": "dft", "energy_above_hull_meV_per_atom": 0, "magnetic_order": "none"}, "notes_on_the_results": {"notes": ["The free electrons' plasma energy is 3.25 eV (2.8 across c and 4.1 along c). The plasmon is given for light polarised along c, where the crystal conducts best. That polarisation's ε₁ first rises through zero at 0.87 eV, but with an ε₂ of 6.6 that is too damped to count as a plasmon. The lowest zero that is sharp, or has little loss, is the plasmon at 13.88 eV.", "Up to 8 eV, the mean ε₂ of the transitions between bands has a local peak of 36 at 2.2 eV. For light polarised along c, the ε₂ of the transitions between bands is already over 1 at 0.3 eV, the lowest energy that is looked at, so no onset is given. A clear window, in which it stays under 1 just above the plasmon, is looked for only where the plasmon lies under 5 eV.", "At 633 nm, by axis, ε is 18 + 36i across c and 17 + 18i along c. Depending on the polarisation, it reflects 58% across c and 47% along c, a contrast of 11 points.", "Between 0.5 and 5 eV, a small sphere of it in water absorbs with its most prominent peak at 0.82 eV, where its cross-section for each volume is 5.0 μm² per μm³ and ε is −2.9 + 6.6i for the polarisation that absorbs most. By 5 eV that cross-section has risen further, to 77. The sphere's plasmon needs ε₁ near −3.5 and a small ε₂.", "From 0.59 eV to 0.76 eV the crystal is hyperbolic: ε₁ is negative for one polarisation and positive for another, and in both larger in size than ε₂. The loss matters least at 0.67 eV, where ε is 14 + 7.6i across c and −16 + 8.1i along c. Its lower end is set by the positive ε₁, and just beyond it ε is 7.8 + 8.8i across c. Its upper end is set by the negative ε₁, and just beyond it ε is −6.6 + 6.9i along c."]}, "run_times": {"this_property": ["r²SCAN single point with independent-particle optics (12 atoms, 297 k-points, 83 empty bands): 13 min on 4 vCPUs (AMD EPYC)."]}}